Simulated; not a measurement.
{"formula": "K3Pm2TmTe6", "space_group": "C2/m", "property": "relaxed structure and formation energy", "method": {"name": "r²SCAN+rVV10", "program": "our DFT code"}, "notes": ["A learned potential took the relaxation's first steps, and DFT finished it. No distortion of lower symmetry was looked for, except any that an order of spins or orbitals brings, so the crystal may be unstable against one.", "The values with spin–orbit coupling rest on a further run, with no atom moved. All the others leave it out. In our tests on six compounds, our DFT code and VASP differed by 0.01 eV per atom on average in the coupling's effect on the formation energy.", "The hull is built from a list of measured and predicted phases of these elements, in the same method. Most of those were relaxed by a learned potential and then loosely by DFT, which in a few left the potential's cell as it was.", "The density takes Pm's mass number as 145.", "A label such as K1 counts that element's sites, in the structure's order.", "The formation energy is relative to bcc K, double hcp Pm, hcp Tm (taken without spin, though weak 5d moments would lower that metal by about 25 meV per atom in r²SCAN with 4f frozen) and trigonal Te.", "Our list of phases has no other structure of this formula, so none was compared.", "Pm and Tm are calculated as trivalent, with their 4f electrons held in the core, so those moments and levels are left out. Their PAW files are pslibrary's, regenerated with an added f projector that was set by agreement with VASP.", "Holding 4f in the core leaves false steps in formation energy from one lanthanide to the next. The energy above the hull mostly cancels these steps. A frozen 4f shell overstates the lanthanides' contraction. In our r²SCAN tests against measured cells, insulators' volumes were typically 2% too large with Pr or Nd and 1 to 2% too small with Dy to Tm, against 0.5% too large with Y, La or Lu. Tm's empty 4f level may really lie below the conduction band, and narrow the gap.", "Promethium has no stable isotope, so this crystal is radioactive.", "The gap in r²SCAN+rVV10 is typically 20 to 30% too narrow, by our tests.", "With spin–orbit coupling a gap in r²SCAN+rVV10 is usually too narrow, so it needn't be nearer the real one than the gap without.", "Its values with spin–orbit coupling are our DFT code's without it, plus the changes that VASP finds in r²SCAN, since our DFT code can't add it with our PAW files that hold 4f electrons in the core."], "structure": {"cell": {"a": 7.805, "b": 13.52, "c": 8.512, "beta": 107.82}, "sites": [["K", "2a", 0, 0, 0], ["K", "4g", 0, 0.3303, 0], ["Pm", "4h", 0, 0.1662, 0.5], ["Tm", "2d", 0, 0.5, 0.5], ["Te", "4i", 0.2475, 0, 0.7148], ["Te", "8j", 0.2333, 0.3378, 0.7137]], "relaxed_in": "r²SCAN+rVV10", "before_relaxation": {"source": "a calculated one from the Alexandria database", "space_group": "C2/m", "cell": {"a": 7.874, "b": 13.638, "c": 8.659, "beta": 107.68}, "sites": [["K", "2a", 0, 0, 0], ["K", "4g", 0, 0.3307, 0], ["Pm", "4h", 0, 0.1662, 0.5], ["Tm", "2d", 0, 0.5, 0.5], ["Te", "4i", 0.246, 0, 0.7114], ["Te", "8j", 0.2324, 0.3375, 0.7105]]}}, "values": {"formation_energy_eV_per_atom": -1.656, "energy_above_hull_meV_per_atom": 3, "band_gap_eV": 1.52, "gap_is_direct": false, "least_direct_gap_eV": 2.12, "density_g_per_cm3": 5.21, "volume_Å3_per_atom": 35.63, "magnetic_order_without_4f_moments": "none", "formation_energy_with_spin_orbit_eV_per_atom": -1.642, "band_gap_with_spin_orbit_eV": 1.23, "least_direct_gap_with_spin_orbit_eV": 1.99, "dimensions_of_bonding": 3, "is_polar": false, "nearest_neighbours_Å": {"Tm–Te": 3.07, "Pm–Te": 3.16, "K–Te": 3.46}, "neighbours": {"K1": "6 Te (4 at 3.46 and 2 at 3.53 Å) [KTe₆ octahedron, angles 79 to 101°]", "K2": "6 Te (2 at 3.46, 2 at 3.48 and 2 at 3.51 Å) [KTe₆ octahedron, angles 78 to 100°]", "Pm": "6 Te at 3.16 Å [PmTe₆ octahedron, angles 86 to 93°]", "Tm": "6 Te at 3.07 Å [TmTe₆ octahedron]", "Te1": "1 Tm at 3.07 Å, 2 Pm at 3.16 Å and 3 K (2 at 3.48 and 1 at 3.53 Å)", "Te2": "1 Tm at 3.07 Å, 2 Pm at 3.16 Å and 3 K (2 at 3.46 and 1 at 3.51 Å)"}, "lowest_mixture_of_other_formulas": [{"formula": "KPmTe2", "space_group": "R-3m", "share_of_atoms": 0.667, "formation_energy_eV_per_atom": -1.674, "structure_is_by_analogy": true}, {"formula": "KTmTe2", "space_group": "R-3m", "share_of_atoms": 0.333, "formation_energy_eV_per_atom": -1.629, "structure_is_by_analogy": true}], "energy_above_that_mixture_meV_per_atom": 3}, "notes_on_the_results": {"notes": ["Through its 6 Te, Pm shares edges with 3 Pm and 3 Tm. Through its 6 Te, Tm shares edges with 6 Pm. That count leaves out K.", "No moments survive from a start with parallel spins.", "The band gap is indirect, from Γ to the zone-boundary point k = (0, 1, 0). The least direct gap lies at a point near k = (0, 0.84, 0). Here k is in the reciprocal axes of the conventional cell.", "In VASP's r²SCAN, the gap with spin–orbit coupling is 1.26 eV, against 1.56 eV without it. Its band edges weren't searched for again with spin–orbit coupling, so its gap with that may be too wide."], "on_the_method": {"known_error": "On compounds with a large volume per atom in our tests, it missed measured formation enthalpies by 0.06 eV per atom and volumes by 1.7% on average. Its competing phases and elements may have used any of our builds. Put on one zero, their energies agreed within 0.13 meV per atom in nine of ten, but about one magnetic run in fifty ended in another state."}}, "run_times": {"relaxation_and_ground_state": ["The learned potential PET-OMat, first guess at the structure, which DFT may not use (12 atoms): 8 s on 4 vCPUs (AMD EPYC).", "Our DFT code, r²SCAN+rVV10 single point (12 atoms, 3×3×3 k-mesh, spin-polarised): 26 s on 4 vCPUs (Intel Xeon).", "Our DFT code, r²SCAN+rVV10 relaxation, 2 runs (12 atoms): 16 s (100 k-points, 2 steps) and 34 s (3×3×3 k-mesh, 6 steps) on 16 vCPUs (Intel Xeon).", "Our DFT code, r²SCAN+rVV10 single point with band energies, 3 runs (12 atoms, 3×3×3 k-mesh): from 13 s (bands at 52 k-points) to 22 s (bands at 81 k-points) on 16 vCPUs (Intel Xeon), summing to 48 s."]}}